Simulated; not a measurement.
{"material": "amorphous Bi₆₇Zr₃₃ oxide", "family": "optical oxide films and glasses", "design": {"base": "Bi", "second": "Zr", "second_percent": 33, "third": null, "third_percent": 0, "fourth": null, "fourth_percent": 0}, "nominal_atomic_percent": {"Bi": 25.14, "O": 62.48, "Zr": 12.38}, "method": "One cell of this glass, which learned potentials quenched from the melt and DFT then relaxed. One cell's values scatter about the glass's. Springs kept the hot anions from pairing. So fast a quench leaves more disorder than a real glass has, and the composition may really crystallise or unmix. VASP then calculated the cells in r²SCAN+rVV10 at one k-point, without spin. A cell counts as relaxed if no force is over 0.15 eV/Å. A learned potential proposes how the ions follow a strain or a field, and directions in which it slides are pinned. That can leave one cell's modulus a fifth too high. The moduli are Voigt's averages, an upper bound. Neighbours are counted within 1.32 times the cation's usual distance to its three nearest anions, and their means are over the cations. The mean bond length averages each kind of bond's median. The formation energy is from the elements' crystals and molecules, whose runs had their own cutoff and k-meshes, with no correction. The electrons' responses are plain r²SCAN's. ε∞ and the Born charges are from our DFT code, by perturbation theory on a 3×3×3 mesh, and the ions' part of κ from its r²SCAN+rVV10 forces at one k-point. For the charges and the ions' part, our DFT code first relaxed each cell's atoms and volume again, in r²SCAN+rVV10. ε∞, the other values and any relaxed structure shown are of the cells as VASP had relaxed them. The spectrum is VASP's, of independent electrons on a 2×2×2 mesh, with the empty bands raised by HSE06's shift. Tauc's line is fitted where α is 30,000 to 200,000 per cm, and no gap is given where it ends well below the cells' lowest transitions. The index is at 633 nm, from our DFT code's ε∞, with that spectrum's dispersion.", "check_against_measurements": {"summary": "Against measurements on dense films and bulk glasses of oxides and oxynitrides, this method's mean error, and its root-mean-square error in a change, were: density 1% low and 5% (45 cases); Young's modulus 18% low and 21% (29 cases); index 1% high and 3% (34 cases); dielectric constant κ 3% low and 37% (76 cases); Tauc gap 13% low and 23% (31 cases, and 1 with no value). Over amorphous materials of all sorts, they were 1% high and 2% for 50 bond lengths, and 1% high and 13% for 53 coordination numbers. No formation energy or thermal conductivity was compared. Those cases had ε∞, the Born charges and the forces from VASP, so the index and κ with our DFT code's haven't been compared with measurements.", "properties": {"density": {"bar": "met", "least_change_taken_as_resolved": "12%"}, "Young's modulus": {"bar": "missed, with an error in a change of 21% (23% among films), against a bar of 11% and 64% for predicting no change", "least_change_taken_as_resolved": "26%"}, "refractive index": {"bar": "missed, with an error in a change of 4.1% among films, against a bar of 3.5% and 19% for predicting no change", "least_change_taken_as_resolved": "7%"}, "dielectric constant κ": {"bar": "missed, with an error in a change of 37% (45% among films), against a bar of 15% and 90% for predicting no change", "least_change_taken_as_resolved": "57%"}, "Tauc gap": {"bar": "missed, with an error in a change of 23%, against a bar of 9% and 39% for predicting no change", "least_change_taken_as_resolved": "26%"}, "mean bond length": {"bar": "missed, with an error in a change of 2.7% among films, against a bar of 2% and 22% for predicting no change", "least_change_taken_as_resolved": "4%"}, "mean coordination number": {"bar": "missed, with an error in a change of 13% (15% among films), against a bar of 10% and 69% for predicting no change", "least_change_taken_as_resolved": "17%"}}}, "known_limit": "In the comparison with measurements, five of nine films with much La or Zr had a calculated κ of 1.6 to 1.8 times the measured one, though two of LaLuO₃ had a third too little. So a rise in κ that comes from adding either may not be real.", "atoms_in_the_cell": {"Bi": 26, "O": 63, "Zr": 12}, "density_g_per_cm3": 7.527, "youngs_modulus_gpa": null, "mean_coordination": 5.237, "mean_bond_length_angstrom": 2.199, "formation_energy_ev_per_atom": -2.108, "static_dielectric_constant": 25.131, "refractive_index": 2.337, "tauc_gap_ev": 3.249, "bulk_modulus_gpa": null, "shear_modulus_gpa": null, "electronic_dielectric_constant": 5.103, "hse06_gap_between_levels_at_gamma_ev": 3.215, "failures": [], "structure_from_the_learned_potential": {"cubic_cell_side_angstrom": 12.087, "positions_angstrom": {"Bi": [[6.337, 0.968, 8.77], [9.911, 3.026, 6.75], [3.73, 0.146, 11.478], [9.341, 7.015, 9.421], [1.328, 7.106, 11.236], [1.565, 11.316, 2.391], [11.339, 1.923, 11.928], [1.566, 7.17, 2.942], [7.428, 3.052, 4.196], [10.287, 0.525, 3.366], [10.73, 5.092, 1.394], [6.38, 8.45, 7.327], [3.266, 10.699, 8.144], [7.557, 0.913, 0.268], [6.158, 9.643, 10.618], [0.304, 5.27, 5.632], [7.351, 5.814, 1.909], [6.89, 10.391, 3.421], [6.294, 4.372, 7.789], [2.841, 6.462, 7.651], [1.531, 3.305, 1.803], [8.867, 8.739, 0.285], [0.877, 10.074, 5.738], [3.767, 4.098, 4.357], [11.436, 10.467, 11.696], [0.557, 1.136, 8.797]], "O": [[11.972, 9.984, 7.537], [8.576, 4.725, 3.572], [6.576, 6.353, 4.263], [5.779, 6.977, 0.456], [1.237, 7.937, 6.388], [5.16, 3.023, 6.609], [4.716, 9.794, 0.014], [11.93, 3.135, 5.769], [1.619, 3.93, 3.857], [9.239, 10.838, 3.95], [7.662, 4.103, 6.027], [2.215, 8.591, 1.56], [0.574, 5.697, 7.749], [3.156, 2.252, 5.145], [6.496, 9.179, 5.091], [1.75, 0.757, 6.575], [9.12, 1.903, 4.682], [0.804, 2.587, 10.429], [11.405, 0.168, 10.57], [10.156, 7.649, 7.648], [8.679, 4.846, 0.421], [1.587, 8.131, 9.368], [1.969, 11.764, 0.432], [6.225, 4.098, 2.053], [4.38, 4.444, 11.546], [5.208, 9.016, 2.786], [11.268, 3.267, 2.18], [9.306, 2.092, 11.291], [4.432, 0.033, 7.153], [4.121, 5.109, 9.044], [8.039, 9.002, 2.464], [5.584, 7.825, 9.434], [11.435, 6.625, 9.826], [1.072, 5.713, 1.519], [4.613, 2.081, 9.188], [2.595, 5.193, 5.962], [9.402, 10.76, 0.335], [11.236, 4.219, 11.598], [11.313, 2.976, 8.413], [11.788, 0.245, 4.809], [7.466, 6.729, 6.995], [3.72, 6.842, 3.096], [5.059, 10.671, 9.23], [3.448, 7.201, 11.506], [10.135, 8.875, 10.603], [6.905, 5.301, 10.272], [10.134, 5.056, 6.191], [6.805, 12.059, 10.658], [1.35, 1.32, 2.92], [5.394, 0.99, 1.017], [10.525, 8.298, 1.525], [9.633, 4.774, 9.394], [2.244, 2.842, 8.336], [7.483, 2.87, 8.842], [9.53, 7.425, 4.393], [6.761, 2.737, 11.65], [3.275, 2.223, 11.724], [2.454, 12.059, 9.483], [4.65, 7.636, 6.374], [1.654, 5.125, 10.358], [3.673, 3.249, 2.314], [11.667, 11.201, 1.836], [11.884, 9.224, 4.166]], "Zr": [[3.571, 1.855, 7.151], [10.063, 9.014, 3.36], [8.516, 6.033, 5.347], [8.298, 3.86, 10.702], [1.12, 1.793, 4.942], [3.015, 3.523, 10.125], [5.136, 6.137, 10.697], [0.006, 7.987, 8.061], [5.183, 7.662, 4.359], [4.216, 8.182, 1.11], [11.81, 4.538, 9.591], [5.002, 3.0, 0.788]]}}, "structure_relaxed_by_dft": {"cubic_cell_side_angstrom": 11.846, "positions_angstrom": {"Bi": [[6.552, 0.638, 8.404], [9.545, 3.011, 6.648], [3.803, 0.103, 11.014], [8.732, 6.601, 8.937], [1.174, 7.105, 11.034], [1.835, 11.186, 2.413], [11.122, 1.901, 11.706], [1.496, 6.988, 2.906], [7.051, 3.018, 4.167], [10.071, 0.521, 3.303], [10.369, 5.064, 1.431], [6.631, 8.541, 7.212], [3.358, 9.982, 7.989], [7.444, 0.77, 0.358], [6.21, 9.362, 10.591], [11.676, 5.591, 5.546], [6.983, 5.854, 1.899], [6.955, 9.793, 3.481], [6.09, 3.991, 7.684], [2.313, 6.546, 7.514], [1.464, 3.308, 1.743], [9.158, 8.49, 0.069], [0.785, 10.48, 5.662], [3.72, 4.249, 4.136], [11.712, 10.334, 11.626], [0.651, 0.985, 8.609]], "O": [[11.623, 10.319, 7.475], [8.312, 4.725, 3.566], [6.029, 5.893, 4.515], [5.731, 6.959, 0.292], [0.49, 7.53, 6.655], [5.528, 2.216, 6.461], [4.699, 9.684, 0.16], [11.366, 3.263, 5.415], [1.562, 4.138, 3.738], [9.195, 10.478, 3.88], [7.481, 4.125, 5.967], [2.158, 8.583, 1.615], [0.815, 4.966, 7.401], [2.957, 2.732, 5.483], [7.078, 8.248, 4.976], [1.683, 0.752, 6.35], [8.704, 1.741, 4.556], [0.717, 2.714, 10.24], [11.348, 0.159, 10.4], [9.428, 8.075, 7.542], [8.276, 5.004, 0.394], [1.411, 8.108, 9.134], [2.017, 11.618, 0.412], [5.988, 4.035, 2.063], [4.198, 4.44, 11.404], [5.089, 8.628, 2.984], [10.972, 3.195, 2.113], [9.09, 1.886, 11.071], [4.205, 11.422, 6.714], [3.877, 5.026, 8.873], [8.099, 8.62, 2.2], [5.667, 7.687, 9.24], [10.967, 6.444, 9.196], [0.872, 5.619, 1.351], [4.755, 1.51, 8.941], [3.04, 6.293, 5.291], [9.561, 10.5, 0.372], [10.515, 4.147, 11.215], [11.052, 2.75, 8.18], [11.464, 0.352, 4.9], [7.252, 6.483, 7.144], [3.625, 6.496, 2.717], [5.179, 10.338, 9.025], [3.303, 7.152, 11.249], [10.57, 8.884, 10.205], [6.697, 5.022, 9.884], [9.736, 5.242, 6.318], [6.884, 11.649, 10.449], [1.306, 1.432, 3.01], [5.296, 0.885, 0.992], [10.746, 8.018, 1.431], [9.246, 4.497, 8.859], [2.431, 2.461, 8.352], [7.44, 2.608, 8.704], [9.673, 7.09, 4.247], [6.688, 2.654, 11.506], [3.237, 2.153, 11.386], [2.43, 11.484, 9.223], [4.692, 8.295, 6.381], [1.407, 5.172, 10.137], [3.566, 3.021, 2.331], [11.65, 11.029, 1.98], [0.055, 9.104, 4.089]], "Zr": [[3.674, 1.487, 7.023], [10.147, 8.746, 3.255], [8.12, 6.105, 5.191], [8.221, 3.715, 10.571], [1.06, 2.112, 4.923], [2.768, 3.598, 9.993], [4.99, 6.025, 10.35], [11.294, 8.449, 8.261], [4.732, 7.329, 4.578], [4.103, 8.007, 1.151], [11.445, 4.43, 9.241], [4.881, 2.895, 0.753]]}}, "notes_on_the_results": {"why_null": "Values of youngs_modulus_gpa, bulk_modulus_gpa and shear_modulus_gpa that aren't known to be sound are left out."}, "run_times": ["r²SCAN response to a field in our DFT code, 8 runs (96 to 104 atoms): 37 to 46 s each on one H100.", "r²SCAN+rVV10 relaxation in our DFT code, 4 runs (96 to 104 atoms): 67 to 233 s each on 8 vCPUs (AMD EPYC, Intel Xeon).", "r²SCAN+rVV10 force constants in our DFT code, along moves proposed by the learned potential PET-MAD-S 1.6, 4 runs (96 to 104 atoms): 181 to 323 s each on 8 vCPUs (AMD EPYC, Intel Xeon)."]}